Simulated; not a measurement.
{"formula": "Ca2Pt2ZnIn3", "space_group": "Cm", "property": "electric field gradients and quadrupole couplings", "method": {"name": "r²SCAN", "program": "dft", "known_error": "These runs use's own PAW data, which differ from the ground state's."}, "notes": ["The gradients are for atoms at rest. Vzz is the tensor's principal value of largest size. A coupling is the size of eQVzz/h, for the isotope's tabulated quadrupole moment Q (Stone, IAEA, INDC(NDS)-0833, 2021). A site's number counts its element's sites in the structure's order.", "Spin–orbit coupling is left out, which can move the gradients at and beside Pt and In. In our tests it moved some heavy elements' by next to nothing, and Bi's in Bi₂Se₃ by over half."], "caution": "Some of these results are doubtful; see the notes after them.", "values": {"sites": {"Ca1": {"Vzz_1e21_V_per_m2": 3.19, "asymmetry": 0.89, "isotope": "43Ca", "quadrupole_coupling_size_MHz": 3.15, "highest_NQR_line_MHz": 0.618}, "Ca2": {"Vzz_1e21_V_per_m2": 3.4, "asymmetry": 0.77, "isotope": "43Ca", "quadrupole_coupling_size_MHz": 3.36, "highest_NQR_line_MHz": 0.674}, "Pt1": {"Vzz_1e21_V_per_m2": 17.3, "asymmetry": 0.02, "Vzz_axis": "towards a neighbouring Ca"}, "Pt2": {"Vzz_1e21_V_per_m2": 16.3, "asymmetry": 0.04, "Vzz_axis": "towards a neighbouring Ca"}, "Zn": {"Vzz_1e21_V_per_m2": 3.95, "asymmetry": 0.19, "isotope": "67Zn", "quadrupole_coupling_size_MHz": 11.6, "highest_NQR_line_MHz": 3.47}, "In1": {"Vzz_1e21_V_per_m2": 6.82, "asymmetry": 0.67, "isotope": "115In", "quadrupole_coupling_size_MHz": 127, "highest_NQR_line_MHz": 20.4}, "In2": {"Vzz_1e21_V_per_m2": 5.97, "asymmetry": 0.38, "isotope": "115In", "quadrupole_coupling_size_MHz": 112, "highest_NQR_line_MHz": 18.4}, "In3": {"Vzz_1e21_V_per_m2": 7.43, "asymmetry": 0.72, "isotope": "115In", "quadrupole_coupling_size_MHz": 139, "highest_NQR_line_MHz": 22.1}}}, "structure": {"cell": {"a": 10.268, "b": 4.341, "c": 7.818, "beta": 90.47}, "sites": [["Ca", "2a", 0, 0, 0], ["Ca", "2a", 0.1345, 0, 0.5263], ["Pt", "2a", 0.282, 0, 0.0002], ["Pt", "2a", 0.8452, 0, 0.5135], ["Zn", "2a", 0.721, 0, 0.814], ["In", "2a", 0.4195, 0, 0.3098], ["In", "2a", 0.4252, 0, 0.7086], ["In", "2a", 0.7088, 0, 0.2013]], "relaxed_in": "r²SCAN", "starting_structure": "a calculated one from the Open Quantum Materials Database"}, "ground_state": {"method": "r²SCAN", "program": "dft", "energy_above_hull_meV_per_atom": 19, "magnetic_order": "none"}, "notes_on_the_results": {"notes": ["By Löwdin's projections in the DFT code, Pt1's d orbitals hold 9.18 electrons, and dxy + dx²−y² − (dxz + dyz)/2 − dz² is −0.04, with z along the axis of Vzz; Pt2's d orbitals hold 9.15 electrons, and dxy + dx²−y² − (dxz + dyz)/2 − dz² is −0.08, with z along the axis of Vzz. These counts move charge from anions to cations, so they compare only between sites with like neighbours, and to about 0.03 electron. A positive imbalance makes Vzz more positive, but uneven p orbitals, which aren't counted, often outweigh it.", "The gradient at Pt1 and Pt2 is what is left of large parts that cancel.", "At Ca1, Ca2, Zn, In1, In2 and In3, a coarser mesh of k-points may change the gradient by up to a quarter, or by 0.04 × 10²¹ V/m² where it is small.", "We haven't compared a gradient at Pt1 and Pt2 with measurement, so the known error doesn't cover it.", "Where the asymmetry is near 1, Vzz's sign and axis say little."]}, "run_times": {"this_property": ["r²SCAN single point with electric field gradients (8 atoms, 2,240 k-points): 60 s on 16 vCPUs (Intel Xeon).", "r²SCAN single point with electric field gradients on a coarser k-mesh as a check (8 atoms, 1,024 k-points): 1.8 min on 4 vCPUs (Intel Xeon).", "r²SCAN single point (8 atoms, 540 k-points): 18 s on 16 vCPUs (AMD EPYC).", "Together these used 28 vCPU-minutes."]}}